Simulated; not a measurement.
{"material": "amorphous SiO₂/largely crystalline HfO₂ with an oxide layer of 75% Ga and 25% Mo", "family": "dipole layers between amorphous silica and largely crystalline hafnia", "design": {"dopant": "Mo", "codopant": "Ga", "share": 75}, "added_cations_1e14_per_cm2": {"Ga": 5.44, "Mo": 1.81}, "method": "Learned potentials made this structure. NEP89 quenched the two films, and PET-MAD relaxed them, and then, with every mass set to 25 u, melted the middle of the stack at 5000 K, held it at 3200 K for 4.5 ps, cooled it to 1400 K in 9 ps and then to 100 K, and relaxed it. r²SCAN at 500 eV (PAW, Γ point, dipole correction) then relaxed it for up to 12 steps, towards 0.12 eV/Å. Atoms tagged 0 stayed where the potentials put them, and those tagged 2 moved as one body. The undoped stacks' and crystalline oxides' values were calculated beforehand in the DFT code, with the same PAW files. A threshold shift is the vacuum step of a blank, which is the same stack with a layer of HfO₂, less this stack's.", "check_against_measurements": "This method missed its check: for six elements, differences between mean shifts were 0.32 V off, where 0.25 was allowed and predicting no change gives 0.44. That supports a large change's direction, and not its size. The other quantities are unchecked. No measured shift was compared for Ga. No measured shift was compared for Mo.", "limits": "There is no silicon channel, gate metal or fixed charge, and the layer was put at the interface by hand. The potentials have no explicit long-range electrostatics. PET-MAD's energies favour large dipoles more than r²SCAN's do, so it probably exaggerates differences between layers. The slab's free faces can set its gap. The melt's height is fixed by an assumed volume for each oxide, which the added thickness mostly repeats.", "note": "This is one small glass. Its step scatters from glass to glass by 0.6 to 1.2 V, depending on the layer, so only the mean of many is a prediction. A state's shares are as the DFT code divides it among the atoms, and another division would give other shares.", "zero_of_the_shifts": "The blank only adds HfO₂ to HfO₂, which should shift nothing, yet its vacuum step lies 0.26 ± 0.05 V from that of the stack with no layer, for an unknown cause. So the zero of these shifts is unsure by about that much, and those from the blank were mostly more negative than the measured ones.", "threshold_shift_of_all_cells_V": {"mean": 0.204, "standard_error": 0.068, "cells": 126, "mean_from_the_stack_with_no_layer": 0.467}, "r2SCAN": {"vacuum_step_hafnia_less_silica_eV": -1.725, "slab_gap_eV": 3.133, "highest_filled_state_shares": {"Si": 0.03, "O": 0.96, "Hf": 0.0, "Mo": 0.0, "Ga": 0.01}, "lowest_empty_state_shares": {"Si": 0.0, "O": 0.39, "Hf": 0.02, "Mo": 0.56, "Ga": 0.03}, "threshold_shift_V": 0.197, "largest_force_left_eV_per_angstrom": 0.092, "dopants": {"Ga": {"effective_coordination_number": 4.13, "oxygen_bond_angstrom": 1.865, "share_of_its_oxygens_on_Si": 0.24, "share_of_its_oxygens_on_Hf": 0.53}, "Mo": {"effective_coordination_number": 3.79, "oxygen_bond_angstrom": 1.795, "share_of_its_oxygens_on_Si": 0.0, "share_of_its_oxygens_on_Hf": 0.38}}, "Si_O_Si_bridges": 46, "oxygens_on_one_Si": 4, "O_O_bonds": 0}, "structure_from_the_learned_potentials": {"cell_angstrom": [10.5, 10.5, 29.0], "elements": "Si O O O O O O O O O Si O Si O O Si Si Si O O O O Si O O O O O Si O O Si O O O Si Si O O O O O O O O Si O Si O O Si Si Si O Si Si Si Si O O Si O O Si O O O Si O O Si O O O Hf Hf Hf O O Hf Hf O O O O Hf O O O Hf O O Hf O O O Hf O O Hf Hf Hf O Hf O O O O Hf O Hf O O O Hf Hf O O O O Hf O Hf O Hf O O O O Hf O O O O O O O Hf O O O O Hf Hf O Mo O Ga O Ga O O O O O O O O O Ga O O O Ga Ga Mo Ga", "tags": "10111111100010110000100100100100111111000100100010111111100011001100011121121111111122221112121212122121122122222111212221212212122211211121122211111111111111111111111", "positions_angstrom": [[6.588, 4.434, 11.873], [1.604, 3.578, 8.578], [8.702, 1.641, 9.789], [0.472, 3.013, 10.808], [7.684, 5.607, 12.044], [8.117, 9.603, 9.664], [7.244, 0.434, 11.721], [5.798, 4.71, 10.446], [5.546, 9.334, 10.464], [5.848, 6.997, 8.941], [1.526, 3.075, 7.045], [8.261, 9.441, 5.314], [8.24, 1.679, 11.376], [1.726, 1.472, 6.979], [9.838, 7.049, 11.923], [0.552, 8.105, 11.776], [8.939, 3.014, 5.96], [4.393, 4.19, 6.987], [9.164, 0.213, 7.437], [5.529, 4.785, 5.928], [4.174, 1.032, 10.432], [5.599, 0.946, 6.142], [9.341, 0.075, 5.819], [0.534, 9.334, 12.833], [7.541, 5.536, 7.498], [2.897, 3.779, 6.381], [4.361, 2.122, 12.838], [0.413, 10.182, 5.557], [8.28, 0.438, 8.757], [1.962, 7.398, 12.14], [4.138, 5.215, 8.22], [7.196, 8.347, 5.946], [1.599, 5.355, 10.604], [7.492, 8.219, 11.767], [0.782, 0.533, 9.904], [0.566, 1.457, 11.253], [1.409, 9.599, 9.433], [5.629, 4.544, 13.214], [1.435, 9.415, 7.797], [3.192, 10.084, 5.909], [8.231, 4.339, 5.256], [9.675, 1.325, 12.101], [5.116, 2.912, 7.682], [6.744, 0.899, 8.472], [8.347, 6.718, 9.726], [7.1, 5.345, 5.938], [7.702, 2.66, 6.983], [7.386, 6.855, 8.442], [2.906, 9.346, 9.994], [7.171, 6.848, 5.258], [1.69, 3.818, 10.152], [4.929, 5.79, 9.551], [3.426, 1.907, 11.577], [7.428, 3.031, 11.78], [4.321, 10.086, 9.746], [8.347, 6.893, 11.351], [7.077, 9.53, 10.931], [1.708, 10.411, 6.541], [7.702, 8.119, 7.475], [9.097, 1.572, 5.168], [4.25, 4.969, 14.004], [3.157, 5.271, 12.852], [4.488, 10.1, 8.138], [6.295, 1.896, 7.28], [0.502, 8.512, 10.199], [1.974, 1.287, 12.066], [5.653, 8.899, 5.964], [4.717, 10.113, 6.529], [10.487, 3.394, 6.471], [3.096, 3.28, 10.756], [2.685, 6.102, 11.551], [3.922, 6.488, 10.592], [4.791, 5.894, 23.832], [1.356, 4.109, 18.358], [5.272, 5.846, 18.532], [6.23, 9.397, 22.305], [0.027, 2.418, 18.564], [2.626, 8.441, 15.054], [1.262, 9.421, 20.124], [7.944, 0.68, 19.685], [2.483, 7.58, 19.66], [6.521, 2.3, 20.008], [9.044, 6.052, 19.582], [6.538, 5.866, 20.185], [2.349, 5.896, 23.78], [0.979, 2.396, 22.3], [10.042, 9.396, 23.832], [5.115, 0.647, 22.014], [3.836, 5.87, 19.935], [5.247, 2.397, 18.295], [9.092, 9.417, 19.975], [10.364, 7.646, 22.017], [5.21, 9.325, 18.43], [5.116, 7.645, 22.018], [5.506, 0.218, 14.426], [10.365, 4.147, 22.016], [10.474, 9.5, 18.422], [2.349, 2.396, 23.773], [7.846, 1.596, 15.358], [8.895, 4.144, 23.409], [6.232, 2.396, 22.31], [7.942, 4.168, 19.66], [10.042, 5.895, 23.831], [7.887, 7.728, 19.673], [3.746, 9.202, 19.835], [5.115, 4.145, 22.017], [2.391, 0.644, 21.818], [7.178, 6.887, 15.371], [0.98, 5.897, 22.306], [2.349, 9.4, 23.778], [3.643, 4.144, 23.406], [7.6, 2.399, 23.788], [7.643, 4.141, 21.825], [4.166, 0.621, 18.306], [2.72, 4.138, 19.794], [0.117, 5.742, 18.21], [7.643, 0.651, 21.825], [1.293, 2.33, 20.182], [7.642, 7.646, 21.824], [4.79, 9.395, 23.829], [3.643, 0.644, 23.403], [9.051, 2.406, 20.055], [6.229, 5.895, 22.308], [6.466, 4.192, 18.235], [3.644, 7.644, 23.407], [7.6, 9.399, 23.778], [3.773, 7.356, 17.854], [2.393, 4.147, 21.819], [1.457, 0.619, 18.182], [8.894, 7.645, 23.408], [10.043, 2.394, 23.829], [10.364, 0.645, 22.014], [3.003, 0.734, 15.161], [0.469, 9.935, 16.105], [4.79, 2.393, 23.832], [3.828, 2.461, 19.878], [0.998, 7.677, 18.237], [2.75, 0.61, 19.754], [7.6, 5.897, 23.78], [6.694, 0.542, 17.93], [9.394, 0.756, 18.173], [2.392, 7.645, 21.823], [0.98, 9.396, 22.304], [8.895, 0.645, 23.408], [5.345, 2.003, 16.264], [6.756, 0.43, 15.876], [9.814, 7.824, 14.71], [0.797, 8.955, 14.58], [5.143, 9.306, 16.464], [4.021, 9.689, 15.127], [6.525, 9.479, 20.097], [1.759, 5.719, 16.453], [1.164, 2.627, 16.441], [3.911, 4.11, 17.862], [4.386, 6.16, 15.091], [9.398, 6.093, 16.655], [7.789, 9.484, 15.796], [6.364, 7.547, 18.306], [1.267, 5.896, 20.147], [3.077, 6.952, 16.116], [8.858, 8.298, 17.808], [9.363, 4.001, 18.181], [3.6, 3.723, 14.942], [1.56, 0.884, 16.262], [4.365, 1.979, 14.64], [8.591, 7.555, 15.981], [2.45, 4.004, 16.502]]}, "structure_after_r2SCAN": {"cell_angstrom": [10.5, 10.5, 29.0], "elements": "Si O O O O O O O O O Si O Si O O Si Si Si O O O O Si O O O O O Si O O Si O O O Si Si O O O O O O O O Si O Si O O Si Si Si O Si Si Si Si O O Si O O Si O O O Si O O Si O O O Hf Hf Hf O O Hf Hf O O O O Hf O O O Hf O O Hf O O O Hf O O Hf Hf Hf O Hf O O O O Hf O Hf O O O Hf Hf O O O O Hf O Hf O Hf O O O O Hf O O O O O O O Hf O O O O Hf Hf O Mo O Ga O Ga O O O O O O O O O Ga O O O Ga Ga Mo Ga", "tags": "10111111100010110000100100100100111111000100100010111111100011001100011121121111111122221112121212122121122122222111212221212212122211211121122211111111111111111111111", "positions_angstrom": [[6.656, 4.378, 11.763], [1.604, 3.578, 8.578], [8.759, 1.609, 9.782], [0.511, 2.974, 10.81], [7.696, 5.584, 11.99], [8.104, 9.594, 9.651], [7.315, 0.414, 11.727], [5.859, 4.665, 10.35], [5.536, 9.37, 10.517], [5.848, 6.997, 8.941], [1.526, 3.075, 7.045], [8.261, 9.441, 5.314], [8.318, 1.642, 11.367], [1.726, 1.472, 6.979], [9.853, 6.996, 11.841], [0.553, 8.047, 11.648], [8.939, 3.014, 5.96], [4.393, 4.19, 6.987], [9.164, 0.213, 7.437], [5.529, 4.785, 5.928], [4.103, 1.054, 10.243], [5.599, 0.946, 6.142], [9.341, 0.075, 5.819], [0.54, 9.312, 12.664], [7.541, 5.536, 7.498], [2.897, 3.779, 6.381], [4.547, 1.992, 12.622], [0.413, 10.182, 5.557], [8.28, 0.438, 8.757], [1.962, 7.372, 12.093], [4.138, 5.215, 8.22], [7.196, 8.347, 5.946], [1.609, 5.341, 10.604], [7.501, 8.198, 11.75], [0.817, 0.479, 9.927], [0.624, 1.419, 11.26], [1.434, 9.56, 9.416], [5.673, 4.412, 13.071], [1.435, 9.415, 7.797], [3.192, 10.084, 5.909], [8.231, 4.339, 5.256], [9.74, 1.293, 12.11], [5.116, 2.912, 7.682], [6.744, 0.899, 8.472], [8.364, 6.715, 9.699], [7.1, 5.345, 5.938], [7.702, 2.66, 6.983], [7.386, 6.855, 8.442], [2.922, 9.282, 10.0], [7.171, 6.848, 5.258], [1.7, 3.808, 10.145], [4.952, 5.767, 9.531], [3.472, 1.89, 11.464], [7.526, 3.009, 11.712], [4.316, 10.055, 9.727], [8.348, 6.876, 11.315], [7.089, 9.525, 10.932], [1.708, 10.411, 6.541], [7.702, 8.119, 7.475], [9.097, 1.572, 5.168], [4.337, 4.796, 13.893], [3.181, 5.272, 12.867], [4.488, 10.1, 8.138], [6.295, 1.896, 7.28], [0.513, 8.421, 10.078], [2.052, 1.284, 12.048], [5.653, 8.899, 5.964], [4.717, 10.113, 6.529], [10.487, 3.394, 6.471], [3.124, 3.312, 10.749], [2.71, 6.068, 11.544], [3.968, 6.436, 10.613], [5.017, 5.616, 23.464], [1.532, 3.837, 18.011], [5.45, 5.576, 18.142], [6.456, 9.119, 21.938], [0.206, 2.144, 18.229], [2.787, 8.204, 14.78], [1.468, 9.154, 19.762], [8.148, 0.397, 19.318], [2.674, 7.33, 19.312], [6.727, 2.023, 19.636], [9.232, 5.787, 19.237], [6.731, 5.589, 19.806], [2.576, 5.618, 23.413], [1.206, 2.118, 21.933], [10.268, 9.117, 23.464], [5.341, 0.368, 21.647], [4.043, 5.591, 19.568], [5.438, 2.132, 17.953], [9.294, 9.14, 19.624], [10.59, 7.368, 21.65], [5.4, 9.062, 18.083], [5.342, 7.367, 21.651], [5.664, -0.064, 14.09], [10.592, 3.868, 21.648], [10.662, 9.225, 18.064], [2.576, 2.118, 23.406], [8.001, 1.3, 14.936], [9.122, 3.866, 23.042], [6.459, 2.117, 21.943], [8.124, 3.899, 19.291], [10.268, 5.617, 23.464], [8.076, 7.456, 19.299], [3.953, 8.947, 19.504], [5.341, 3.866, 21.65], [2.617, 0.365, 21.451], [7.384, 6.643, 14.916], [1.207, 5.618, 21.938], [2.576, 9.121, 23.411], [3.869, 3.865, 23.039], [7.826, 2.12, 23.42], [7.869, 3.863, 21.457], [4.36, 0.356, 17.946], [2.924, 3.87, 19.432], [0.288, 5.478, 17.857], [7.869, 0.373, 21.458], [1.502, 2.06, 19.824], [7.868, 7.367, 21.456], [5.016, 9.117, 23.462], [3.87, 0.366, 23.036], [9.245, 2.131, 19.706], [6.456, 5.616, 21.94], [6.647, 3.922, 17.868], [3.87, 7.366, 23.04], [7.826, 9.121, 23.411], [3.923, 7.139, 17.564], [2.619, 3.869, 21.452], [1.654, 0.362, 17.837], [9.121, 7.367, 23.04], [10.27, 2.116, 23.462], [10.59, 0.367, 21.646], [3.179, 0.483, 14.877], [0.627, 9.678, 15.836], [5.017, 2.115, 23.465], [4.039, 2.192, 19.535], [1.182, 7.413, 17.879], [2.955, 0.342, 19.396], [7.826, 5.618, 23.413], [6.893, 0.25, 17.55], [9.583, 0.487, 17.822], [2.619, 7.367, 21.456], [1.206, 9.118, 21.936], [9.122, 0.367, 23.041], [5.558, 1.746, 15.928], [6.943, 0.132, 15.499], [10.108, 7.485, 14.466], [0.981, 8.722, 14.319], [5.328, 9.015, 16.121], [4.193, 9.435, 14.814], [6.731, 9.204, 19.73], [1.855, 5.476, 16.146], [1.268, 2.366, 16.109], [4.074, 3.824, 17.52], [4.571, 5.873, 15.08], [9.452, 5.798, 16.375], [7.986, 9.193, 15.434], [6.543, 7.269, 17.932], [1.473, 5.623, 19.778], [3.165, 6.736, 15.882], [9.028, 8.039, 17.456], [9.549, 3.73, 17.842], [3.686, 3.479, 14.704], [1.706, 0.64, 15.934], [4.52, 1.759, 14.391], [8.766, 7.279, 15.625], [2.538, 3.752, 16.211]]}, "run_times": ["melt and quench of 2 cells with the learned potential PET-MAD, 64 runs (167 atoms): 2,276 to 6,122 s each on 4 vCPUs (AMD EPYC, Intel Xeon).", "r²SCAN relaxation, 128 runs (167 atoms): 87 to 890 s each on 16 vCPUs (AMD EPYC, Intel Xeon).", "HSE06 single point, 4 runs (167 atoms): 673 to 1,024 s each on 16 vCPUs (AMD EPYC, Intel Xeon)."]}